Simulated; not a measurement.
{"material": "GaN with As on 8.33% of the anion sites, stress-free", "wanted": "its permittivity, stiffness and piezoelectric constants", "series": ["Wurtzites with 4 As on anion sites, in a cell of 48 formula units, stress-free: the host changes", "GaN with n As on anion sites, in a cell of 48 formula units, stress-free: the number n changes"], "method": "Plane-wave PAW DFT in our DFT code, at 0 K, in a neutral periodic cell of 48 formula units, Ga48N44As4, with a smooth cutoff centred at 570 eV (510 in HSE06). Structures were searched with the learned potential PET-MAD, and relaxed on the forces of r²SCAN+rVV10. Vacancies and guest anions are on the lowest sites that a search of the stress-free phase found. The cell's a and c are relaxed, and it keeps its hexagonal shape. Values in r²SCAN, PBEsol, LDA and HSE06 are each relaxed again in that functional, on its own lattice. Gaps are between the last filled and the first empty level on four k-points that include Γ, after a search for lower electronic states. Optical permittivities and Born charges are by perturbation theory, on k-points that our DFT code refines. The ions' harmonic response, the stiffness and the Berry phases are by finite differences on a shifted 2×2×2 k-mesh, and in HSE06 on those four points.", "definitions": "Permittivities are relative and at fixed strain, stiffnesses are at fixed field, and piezoelectric constants are the proper ones. All are those of one domain, with no part from moving walls, hopping defects or a change of phase. Axis 3 is c, from a cation to the anion that it bonds along c, and the tensors are averaged about it. d33f = e33/C33 and e31f = e31 − e33·C13/C33 are a clamped film's, kt² = e33²/(e33² + ε₀·ε33·C33), and the sound speed is the longitudinal one at open circuit. The effective polar frequency is that at which one vibration with all the Born charges' strength would give the ions' part of the permittivity. The shifts are means along axis 3, for a field or a strain along it, and linearity is tested only there. Coordinations are Hoppe's effective ones.", "known_errors": ["Mean errors of r²SCAN+rVV10 against measurements at room temperature, with marks that were set beforehand: undoped wurtzites' stiffness, 5% on 15 values (mark 10%); undoped wurtzites' piezoelectric constants, 17% on 6 values (mark 20%); undoped wurtzites' static permittivity, 8% on 5 values (mark 15%); d33 in wurtzite alloys other than AlScN, 57% on 4 values (mark 30%), which misses; their gain in d33, 37% on 6 changes with doping (mark 50%); wurtzites' optical permittivity, 12% on 11 values (mark 10%) and 37% on 5 changes with doping (mark 50%), which misses.", "For GaN alone, the sizes were off by these amounts: static permittivity +0 to +1% (2 values); stiffness −2 to +5% (5 values); optical permittivity +1% (1 value).", "Most alloys' measured values are films' or resonators', and laboratories differ by up to about half, so that error may not all be the method's. Strained films, GaN's piezoelectric constants and hosts other than AlN, GaN and ZnO weren't checked against measurements.", "Against denser k-meshes, in three alloys, the semilocal permittivities, stiffnesses and e33 moved by 0.2% at most, and the shears' e by under 2%.", "In 8 polar cells VASP, along our DFT code's patterns of shifts, differed on average by 12.6% in the ions' part of ε33, 1.2% in e33 and 0.3% in C33.", "In 12 nitride alloys, the standard deviation between two or three quasi-random arrangements was 0 to 8% in e33, 1 to 12% in d33f and 0 to 5% in ε33."], "phases": {"wurtzite": {"static_permittivity_33": {"r²SCAN+rVV10": 12.04, "r²SCAN": 12.11, "PBEsol": 13.05, "LDA": 12.48, "HSE06": 11.68}, "static_permittivity_11": {"r²SCAN+rVV10": 10.44, "r²SCAN": 10.51, "PBEsol": 11.19, "LDA": 10.74, "HSE06": 10.1}, "optical_permittivity_33": {"r²SCAN+rVV10": 6.36, "r²SCAN": 6.35, "PBEsol": 7.04, "LDA": 6.79, "HSE06": 5.96}, "optical_permittivity_11": {"r²SCAN+rVV10": 6.01, "r²SCAN": 6.0, "PBEsol": 6.62, "LDA": 6.39, "HSE06": 5.64}, "e33_C_per_m2": {"r²SCAN+rVV10": 0.76, "r²SCAN": 0.69, "PBEsol": 0.74, "LDA": 0.8, "HSE06": 0.73}, "e31_C_per_m2": {"r²SCAN+rVV10": -0.34, "r²SCAN": -0.31, "PBEsol": -0.33, "LDA": -0.37, "HSE06": -0.32}, "e15_C_per_m2": {"r²SCAN+rVV10": -0.25, "r²SCAN": -0.22, "PBEsol": -0.23, "LDA": -0.26, "HSE06": -0.23}, "d33_pm_per_V": {"r²SCAN+rVV10": 2.7, "r²SCAN": 2.5, "PBEsol": 2.8, "LDA": 2.8, "HSE06": 2.6}, "d31_pm_per_V": {"r²SCAN+rVV10": -1.3, "r²SCAN": -1.2, "PBEsol": -1.3, "LDA": -1.4, "HSE06": -1.2}, "d15_pm_per_V": {"r²SCAN+rVV10": -2.8, "r²SCAN": -2.5, "PBEsol": -2.8, "LDA": -3.0, "HSE06": -2.5}, "d33f_pm_per_V": {"r²SCAN+rVV10": 2.07, "r²SCAN": 1.91, "PBEsol": 2.15, "LDA": 2.16, "HSE06": 1.98}, "e31f_C_per_m2": {"r²SCAN+rVV10": -0.53, "r²SCAN": -0.47, "PBEsol": -0.51, "LDA": -0.56, "HSE06": -0.49}, "thickness_coupling_kt2_percent": {"r²SCAN+rVV10": 1.5, "r²SCAN": 1.2, "PBEsol": 1.4, "LDA": 1.5, "HSE06": 1.4}, "C33_GPa": {"r²SCAN+rVV10": 367, "r²SCAN": 362, "PBEsol": 346, "LDA": 371, "HSE06": 366}, "C11_GPa": {"r²SCAN+rVV10": 327, "r²SCAN": 324, "PBEsol": 307, "LDA": 328, "HSE06": 328}, "C12_GPa": {"r²SCAN+rVV10": 123, "r²SCAN": 118, "PBEsol": 115, "LDA": 124, "HSE06": 120}, "C13_GPa": {"r²SCAN+rVV10": 88, "r²SCAN": 85, "PBEsol": 84, "LDA": 90, "HSE06": 87}, "C44_GPa": {"r²SCAN+rVV10": 88, "r²SCAN": 88, "PBEsol": 82, "LDA": 86, "HSE06": 90}, "sound_speed_along_c_km_per_s": {"r²SCAN+rVV10": 7.79, "r²SCAN": 7.75, "PBEsol": 7.58, "LDA": 7.75, "HSE06": 7.8}, "gap_eV": {"r²SCAN+rVV10": 1.72, "r²SCAN": 1.71, "PBEsol": 1.25, "LDA": 1.45, "HSE06": 2.43}, "lattice_constants_A": {"r²SCAN+rVV10": [3.242, 5.281], "r²SCAN": [3.25, 5.293], "PBEsol": [3.247, 5.29], "LDA": [3.217, 5.244], "HSE06": [3.25, 5.286]}, "what_explains_them_in_r²SCAN+rVV10": {"c_over_a": 1.629, "mean_u": 0.3766, "least_and_most_buckling_of_a_column_A": [0.31, 0.72], "volume_per_cation_site_A3": 24.04, "density_g_per_cm3": 6.135, "by_element": {"Ga": {"coordination": 3.8, "bond_A": 1.967, "bader_charge_e": 1.6, "born_charge_11_33_e": [2.65, 2.84], "shift_against_N_pm_per_MV_per_cm": 0.27, "shift_against_N_pm_per_percent_of_strain": 0.82}, "N": {"coordination": 4.0, "bond_A": 1.96, "bader_charge_e": -1.64, "born_charge_11_33_e": [-2.76, -2.9]}, "As": {"coordination": 4.1, "bond_A": 2.311, "bader_charge_e": -1.05, "born_charge_11_33_e": [-1.48, -2.12], "shift_against_N_pm_per_MV_per_cm": 0.18, "shift_against_N_pm_per_percent_of_strain": -0.14}}, "largest_shear_stress_that_the_held_shape_leaves_GPa": 0.2, "vacancies'_and_guest_anions'_sites": [{"what": "As", "bonded_sites": ["Ga", "Ga", "Ga", "Ga"]}, {"what": "As", "bonded_sites": ["Ga", "Ga", "Ga", "Ga"]}, {"what": "As", "bonded_sites": ["Ga", "Ga", "Ga", "Ga"]}, {"what": "As", "bonded_sites": ["Ga", "Ga", "Ga", "Ga"]}], "effective_polar_frequency_11_33_per_cm": [528, 494], "ions'_part_of_the_permittivity_33": {"linear": 5.68, "between fields of ±1 MV/cm": 5.68}, "with_the_ions_clamped": {"e33_C_per_m2": -0.84, "C33_GPa": 427}, "ions'_part_of_e33_C_per_m2": {"linear": 1.6, "between strains of ±0.5%": 1.6}}}}, "changes": {"from": "GaN, stress-free", "the wurtzite phase's static permittivity along c": {"r²SCAN+rVV10": 1.5, "r²SCAN": 1.48, "PBEsol": 1.86, "LDA": 1.78, "HSE06": 1.4, "methods_agree_on_the_sign": "yes"}, "the wurtzite phase's e33, in C/m²": {"r²SCAN+rVV10": -0.03, "r²SCAN": -0.04, "PBEsol": -0.01, "LDA": -0.01, "HSE06": -0.04, "methods_agree_on_the_sign": "too close to tell"}, "the wurtzite phase's d33 with its plane clamped, in pm/V": {"r²SCAN+rVV10": 0.11, "r²SCAN": 0.09, "PBEsol": 0.19, "LDA": 0.18, "HSE06": 0.06, "methods_agree_on_the_sign": "yes"}, "the wurtzite phase's thickness coupling kt², in %": {"r²SCAN+rVV10": -0.1, "r²SCAN": -0.2, "PBEsol": -0.1, "LDA": -0.2, "HSE06": -0.2, "methods_agree_on_the_sign": "too close to tell"}, "the wurtzite phase's C33, in GPa": {"r²SCAN+rVV10": -37, "r²SCAN": -37, "PBEsol": -36, "LDA": -38, "HSE06": -35, "methods_agree_on_the_sign": "yes"}}, "r²SCAN+rVV10_structure_of_the_wurtzite_phase": {"cell_A": [[9.726, 0.0, 0.0], [0.0, 11.231, 0.0], [0.0, 0.0, 10.562]], "fractional_positions": {"Ga": "0.0023 0.0035 0.0031; 0.1437 0.2641 0.0043; 0.0018 0.1730 0.2532; 0.1697 0.4148 0.2531; 0.0023 0.0035 0.5031; 0.1437 0.2641 0.5043; 0.0018 0.1730 0.7532; 0.1697 0.4148 0.7531; 0.9969 0.5018 0.0031; 0.1648 0.7437 0.0032; 0.0229 0.6525 0.2543; 0.1643 0.9132 0.2531; 0.9969 0.5018 0.5031; 0.1648 0.7437 0.5032; 0.0229 0.6525 0.7543; 0.1643 0.9132 0.7531; 0.3333 0.9694 0.0045; 0.5229 0.2641 0.0043; 0.3333 0.1622 0.2119; 0.4969 0.4148 0.2531; 0.3333 0.9694 0.5045; 0.5229 0.2641 0.5043; 0.3333 0.1622 0.7119; 0.4969 0.4148 0.7531; 0.3333 0.5000 0.0028; 0.5018 0.7437 0.0032; 0.3333 0.6652 0.2533; 0.5023 0.9132 0.2531; 0.3333 0.5000 0.5028; 0.5018 0.7437 0.5032; 0.3333 0.6652 0.7533; 0.5023 0.9132 0.7531; 0.6643 0.0035 0.0031; 0.8333 0.2514 0.0033; 0.6648 0.1730 0.2532; 0.8333 0.4167 0.2528; 0.6643 0.0035 0.5031; 0.8333 0.2514 0.5033; 0.6648 0.1730 0.7532; 0.8333 0.4167 0.7528; 0.6697 0.5018 0.0031; 0.8333 0.7545 0.9619; 0.6437 0.6525 0.2543; 0.8333 0.9473 0.2545; 0.6697 0.5018 0.5031; 0.8333 0.7545 0.4619; 0.6437 0.6525 0.7543; 0.8333 0.9473 0.7545", "N": "0.0073 0.0099 0.1899; 0.1624 0.2544 0.1864; 0.9934 0.1692 0.4392; 0.1632 0.4248 0.4391; 0.0073 0.0099 0.6899; 0.1624 0.2544 0.6864; 0.9934 0.1692 0.9392; 0.1632 0.4248 0.9391; 0.0034 0.4919 0.1891; 0.1733 0.7474 0.1892; 0.0043 0.6622 0.4364; 0.1593 0.9068 0.4399; 0.0034 0.4919 0.6891; 0.1733 0.7474 0.6892; 0.0043 0.6622 0.9364; 0.1593 0.9068 0.9399; 0.3333 0.9870 0.1873; 0.5043 0.2544 0.1864; 0.5034 0.4248 0.4391; 0.3333 0.9870 0.6873; 0.5043 0.2544 0.6864; 0.5034 0.4248 0.9391; 0.3333 0.4993 0.1906; 0.4934 0.7474 0.1892; 0.3333 0.6651 0.4404; 0.5073 0.9068 0.4399; 0.3333 0.4993 0.6906; 0.4934 0.7474 0.6892; 0.3333 0.6651 0.9404; 0.5073 0.9068 0.9399; 0.6593 0.0099 0.1899; 0.8333 0.2515 0.1904; 0.6733 0.1692 0.4392; 0.8333 0.4174 0.4406; 0.6593 0.0099 0.6899; 0.8333 0.2515 0.6904; 0.6733 0.1692 0.9392; 0.8333 0.4174 0.9406; 0.6632 0.4919 0.1891; 0.6624 0.6622 0.4364; 0.8333 0.9297 0.4373; 0.6632 0.4919 0.6891; 0.6624 0.6622 0.9364; 0.8333 0.9297 0.9373", "As": "0.3333 0.1628 0.4323; 0.3333 0.1628 0.9323; 0.8333 0.7538 0.1823; 0.8333 0.7538 0.6823"}}, "run_times": ["one phase's search with PET-MAD, and its r²SCAN+rVV10 relaxations in our DFT code, 2 runs (96 atoms): 944 to 1,442 s each on 8 vCPUs (AMD EPYC, Intel Xeon).", "r²SCAN+rVV10 relaxations and responses to fields and strains, for 1 phase, in our DFT code (96 atoms): 6,249 s on 16 vCPUs (Intel Xeon).", "the phases relaxed again in r²SCAN, in our DFT code, with steps from PET-MAD (96 atoms): 54 s on 8 vCPUs (Intel Xeon).", "r²SCAN relaxations and responses to fields and strains, for 1 phase, in our DFT code (96 atoms): 10,473 s on 16 vCPUs (Intel Xeon).", "the phases relaxed again in PBEsol, in our DFT code, with steps from PET-MAD (96 atoms): 44 s on 8 vCPUs (Intel Xeon).", "PBEsol relaxations and responses to fields and strains, for 1 phase, in our DFT code (96 atoms): 4,278 s on 16 vCPUs (Intel Xeon).", "the phases relaxed again in LDA, in our DFT code, with steps from PET-MAD (96 atoms): 139 s on 8 vCPUs (Intel Xeon).", "LDA relaxations and responses to fields and strains, for 1 phase, in our DFT code (96 atoms): 4,770 s on 16 vCPUs (Intel Xeon).", "HSE06 relaxations and responses to fields and strains, for 1 phase, in our DFT code (96 atoms): 12,454 s on 16 vCPUs (AMD EPYC)."]}